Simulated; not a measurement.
{"formula": "K4Y3ScO8", "space_group": "R-3m", "property": "effective masses", "method": {"name": "r²SCAN without spin–orbit coupling or phonons, as the bare bands' conductivity masses, averaged over each edge's carriers at 300 K", "program": "The DFT code and BoltzTraP2 26.3.1", "known_error": "In our tests against HSE06 with spin–orbit coupling, r²SCAN's mean masses were 8% off for the electrons of 12 semiconductors and 13% off for the holes of nine, which were mostly too light."}, "notes": ["A carrier's mass is the harmonic mean over directions.", "The distance to the next band is the least at one k-point, among the states within 0.1 eV of the edge.", "The calculated cell is nearly 4 copies of a smaller one. That folds the bands, so the next band can be the same one, brought from another wavevector.", "The remaining notes are on the crystal's structure and ground state.", "The gap in r²SCAN is typically 20 to 30% too narrow, by our tests."], "structure": {"cell": {"a": 6.796, "c": 18.522}, "sites": [["K", "3a", 0, 0, 0], ["K", "9e", 0.5, 0, 0], ["Y", "9d", 0.5, 0, 0.5], ["Sc", "3b", 0, 0, 0.5], ["O", "6c", 0, 0, 0.2291], ["O", "18h", 0.1604, 0.8396, 0.561]], "relaxed_in": "r²SCAN", "starting_structure": "a calculated one from the Alexandria database"}, "values": {"electron_mass_mₑ": 0.85, "electron_masses_by_direction_mₑ": {"in the ab plane": 0.84, "along c": 0.88}, "electron_density_of_states_mass_mₑ": 1.0, "effective_density_of_conduction_states_at_300_K_per_cm3": 2.6e+19, "distance_to_the_next_conduction_band_eV": 0.03, "hole_mass_mₑ": 2.2, "hole_masses_by_direction_mₑ": {"in the ab plane": 1.7, "along c": 6.9}, "hole_density_of_states_mass_mₑ": 4.5, "effective_density_of_valence_states_at_300_K_per_cm3": 2.4e+20, "distance_to_the_next_valence_band_eV": 0.0}, "ground_state": {"method": "r²SCAN", "program": "dft", "energy_above_hull_meV_per_atom": 17, "magnetic_order": "none"}, "notes_on_the_results": {"notes": ["Two bands meet at the valence top, to within 5 meV."]}, "run_times": {"this_property": ["r²SCAN single point with band energies (16 atoms, 50 k-points, bands at 32 k-points): 9 s on 4 vCPUs (Intel Xeon).", "r²SCAN single point with band energies, 4 runs (16 atoms, 50 k-points): from 13 s (bands at 320 k-points) to 19 s (bands at 176 k-points) on 16 vCPUs (Intel Xeon), summing to 63 s.", "BoltzTraP2, band interpolation and Boltzmann transport (16 atoms, 12 bands, 434 irreducible k-points): 8 s on 4 vCPUs (Intel Xeon).", "Together these used 18 vCPU-minutes."]}}